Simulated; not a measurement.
{"guest": "Ni", "face": "Cu(100)", "about": "Ni in place of Cu, from the face inwards. That bears on whether it gathers at the face of a growing film of Cu, or is buried in it.", "method": "Plane-wave PAW DFT in VASP 6.6.1, with its usual datasets at 450 eV. rev-vdW-DF2 made the structures, from the proposals of the learned potential PET-MAD. RPBE, BEEF-vdW and r²SCAN+rVV10 are single points on those, with all lengths scaled to each one's own lattice. The face is an ideal one, in a small cell with no other defect, and energies are electronic unless they say otherwise. The slab is Cu63, 10.8 Å thick with its lowest 18 atoms held, in a cell of 0.59 nm² by 24.3 Å. Its k-mesh is 3×3 for structures and 7×7 for energies, which are extrapolated from a Gaussian smearing of 0.2 eV, and have a dipole correction. The slab's runs have no spin, and each state was tested for a magnet from one start in rev-vdW-DF2. Against rev-vdW-DF2's, lengths are +2.0% in RPBE, +1.6% in BEEF-vdW, -1.0% in r²SCAN+rVV10. The guest is counted from ferromagnetic solid Ni, and the atom that it replaces from solid Cu.", "search": "One Cu atom was replaced in each of 4 of its planes. At each site, PET-MAD relaxed 32 starts up to 1.5 Å off the site, and DFT the lowest one or two that stayed within 2.4 Å of it and left the other atoms on theirs. Any structure in which whole planes of the film had slid was set aside, even if lower, since these values are for the unfaulted film. The guest may be lower between the atoms, on top of the face, or where a neighbour has filled the site, none of which is sought here, and nor is any barrier.", "known_errors": ["Our check against measurements, mostly quoted ones, had only lone atoms in pure metals, with no halogen and only two on a lattice site. It added the interstitials' zero-point energies. For the deepest H's energy against the enthalpy of solution in the bulk, in 14 cases (H), rev-vdW-DF2 was off by a mean 0.11 eV (24% of their mean size), and by 21% in the changes between them, which met our mark. The first figure is 42% in RPBE, 52% in BEEF-vdW and 23% in r²SCAN+rVV10. For the face's state against the deepest, beside the enthalpy of segregation, in 15 cases (C, S, Si and H), rev-vdW-DF2 was off by a mean 0.29 eV (23% of their mean size), and by 56% in the changes between them, which missed our mark. The first figure is 25% in RPBE, 25% in BEEF-vdW and 30% in r²SCAN+rVV10. Those on a lattice site were off by 0.70 eV (50%) and 0.75 eV (79%), against measurements that we had marked beforehand as weak.", "In random samples, the differences between a case's states and tops moved by a mean 0.01 eV (1% of their mean size) and at most 0.10 eV, in 174 cases, with two more k-points each way in rev-vdW-DF2. Lone atoms' formation energies then moved by a mean 0.01 eV (1% of their mean size) and at most 0.14 eV, in 171 cases. The Bader charges' grid wasn't tested.", "Our DFT code, a second code with its own datasets, differed on the energies between states and tops by a mean 0.02 eV (1% of their mean size) and at most 0.14 eV, in 122 cases, and in r²SCAN+rVV10 by a mean 0.02 eV (1% of their mean size) and at most 0.15 eV, in 122 cases. It didn't repeat the formation energies.", "On lattice sites, a larger slab moved those differences in rev-vdW-DF2 by a mean 0.11 eV (13% of their mean size) and at most 0.53 eV, in 18 cases, and the formation energies by a mean 0.09 eV (5% of their mean size) and at most 0.59 eV, in 20 cases.", "Between the atoms, a larger slab moved those differences in rev-vdW-DF2 by a mean 0.08 eV (4% of their mean size) and at most 0.37 eV, in 9 cases, and the formation energies by a mean 0.05 eV (4% of their mean size) and at most 0.20 eV, in 9 cases.", "With three times the starts, on the same potential, 1 of 119 states and 1 of 15 tops were new or over 0.05 eV lower."], "sites": [{"site_under_the_outermost_atoms_Å": 0.0, "the_guest_lies": "in the site", "formation_energy_eV": {"rev-vdW-DF2": 0.36, "RPBE": 0.35, "BEEF-vdW": 0.35, "r²SCAN+rVV10": 0.43, "range": "0.08 eV, 21% of their mean size", "signs": "agree"}, "energy_over_that_at_5.4_Å_eV": {"rev-vdW-DF2": 0.39, "RPBE": 0.36, "BEEF-vdW": 0.37, "r²SCAN+rVV10": 0.39, "range": "0.03 eV, 8% of their mean size", "signs": "agree"}, "in_rev-vdW-DF2": {"move_off_the_site_Å": 0.08, "height_over_the_clean_face's_outermost_atoms_Å": -0.08, "nearest_neighbours_Å": {"Cu": [2.46, 2.46, 2.46, 2.46, 2.53, 2.53, 2.53, 2.53]}, "bader_charge_e": -0.1, "largest_move_of_a_film_atom_Å": 0.03, "it_and_its_neighbours_Å": "Ni 0.00 0.00 -0.08; Cu 1.27 1.27 -1.75; Cu 1.27 -1.28 -1.75; Cu -1.28 1.27 -1.75; Cu -1.28 -1.28 -1.75; Cu 0.00 -2.53 0.02; Cu -2.53 0.00 0.02; Cu 0.00 2.53 0.02; Cu 2.53 0.00 0.02"}}, {"site_under_the_outermost_atoms_Å": 1.8, "the_guest_lies": "in the site", "formation_energy_eV": {"rev-vdW-DF2": -0.02, "RPBE": -0.01, "BEEF-vdW": -0.02, "r²SCAN+rVV10": 0.03, "range": "0.05 eV, of values near zero", "signs": "too near zero to tell"}, "energy_over_that_at_5.4_Å_eV": {"rev-vdW-DF2": 0.0, "RPBE": -0.01, "BEEF-vdW": 0.0, "r²SCAN+rVV10": -0.01, "range": "0.01 eV, of values near zero", "signs": "too near zero to tell"}, "in_rev-vdW-DF2": {"move_off_the_site_Å": 0.01, "height_over_the_clean_face's_outermost_atoms_Å": -1.75, "nearest_neighbours_Å": {"Cu": [2.49, 2.49, 2.49, 2.49, 2.54, 2.54, 2.54, 2.54, 2.54, 2.54, 2.54, 2.54]}, "bader_charge_e": -0.07, "largest_move_of_a_film_atom_Å": 0.02, "it_and_its_neighbours_Å": "Ni 0.00 0.00 -1.75; Cu -1.27 -1.27 -0.02; Cu 1.27 1.27 -0.02; Cu 1.27 -1.27 -0.02; Cu -1.27 1.27 -0.02; Cu 1.27 1.27 -3.54; Cu 1.27 -1.27 -3.54; Cu -1.27 1.27 -3.54; Cu -1.27 -1.27 -3.54; Cu 0.00 2.54 -1.76; Cu 2.54 0.00 -1.76; Cu -2.54 0.00 -1.76; Cu 0.00 -2.54 -1.76"}}, {"site_under_the_outermost_atoms_Å": 3.6, "the_guest_lies": "in the site", "formation_energy_eV": {"rev-vdW-DF2": -0.02, "RPBE": 0.0, "BEEF-vdW": -0.01, "r²SCAN+rVV10": 0.04, "range": "0.06 eV, of values near zero", "signs": "too near zero to tell"}, "energy_over_that_at_5.4_Å_eV": {"rev-vdW-DF2": 0.01, "RPBE": 0.01, "BEEF-vdW": 0.01, "r²SCAN+rVV10": 0.0, "range": "0.01 eV, of values near zero", "signs": "too near zero to tell"}, "in_rev-vdW-DF2": {"move_off_the_site_Å": 0.01, "height_over_the_clean_face's_outermost_atoms_Å": -3.57, "nearest_neighbours_Å": {"Cu": [2.53, 2.53, 2.53, 2.53, 2.54, 2.54, 2.54, 2.54, 2.54, 2.54, 2.54, 2.54]}, "bader_charge_e": -0.08, "largest_move_of_a_film_atom_Å": 0.02, "it_and_its_neighbours_Å": "Ni 0.00 0.00 -3.57; Cu 1.27 1.27 -5.35; Cu -1.27 -1.27 -5.35; Cu -1.27 1.27 -5.35; Cu 1.27 -1.27 -5.35; Cu -1.26 -1.26 -1.77; Cu 1.27 -1.26 -1.77; Cu -1.26 1.27 -1.77; Cu 1.27 1.27 -1.77; Cu -2.54 0.00 -3.56; Cu 0.00 -2.54 -3.56; Cu 0.00 2.54 -3.56; Cu 2.54 0.00 -3.56"}}, {"site_under_the_outermost_atoms_Å": 5.4, "the_guest_lies": "in the site", "formation_energy_eV": {"rev-vdW-DF2": -0.03, "RPBE": 0.0, "BEEF-vdW": -0.02, "r²SCAN+rVV10": 0.03, "range": "0.06 eV, of values near zero", "signs": "too near zero to tell"}, "in_rev-vdW-DF2": {"move_off_the_site_Å": 0.01, "height_over_the_clean_face's_outermost_atoms_Å": -5.37, "nearest_neighbours_Å": {"Cu": [2.54, 2.54, 2.54, 2.54, 2.54, 2.54, 2.54, 2.54, 2.54, 2.54, 2.54, 2.54]}, "bader_charge_e": -0.08, "largest_move_of_a_film_atom_Å": 0.02, "it_and_its_neighbours_Å": "Ni 0.00 0.00 -5.37; Cu -1.27 -1.27 -7.16; Cu -1.27 1.27 -7.16; Cu 1.27 1.27 -7.16; Cu 1.27 -1.27 -7.16; Cu 1.27 -1.27 -3.58; Cu -1.27 -1.27 -3.58; Cu -1.27 1.27 -3.58; Cu 1.27 1.27 -3.58; Cu 0.00 -2.54 -5.37; Cu -2.54 0.00 -5.37; Cu 2.54 0.00 -5.37; Cu 0.00 2.54 -5.37"}}], "doubts": ["Some of these results are doubtful; see the notes after them."], "notes_on_the_results": {"doubts": ["The state at 0.0 Å may be a magnet, as its test with spin gave no usable energy."]}, "run_times": ["rev-vdW-DF2 single points on a crystal at several volumes in VASP, 2 runs (1 atoms): 356 to 406 s each on 16 vCPUs (AMD EPYC).", "RPBE single points on a crystal at several volumes in VASP, 2 runs (1 atoms): 24 to 41 s each on 16 vCPUs (AMD EPYC).", "BEEF-vdW single points on a crystal at several volumes in VASP, 2 runs (1 atoms): 333 to 380 s each on 16 vCPUs (AMD EPYC).", "r²SCAN+rVV10 single points on a crystal at several volumes in VASP, 2 runs (1 atoms): 81 to 106 s each on 16 vCPUs (AMD EPYC).", "a search with the learned potential PET-MAD, 5 runs (63 atoms): 50 to 82 s each on 16 vCPUs (AMD EPYC).", "rev-vdW-DF2 relaxation of a slab in VASP, with the learned potential PET-MAD choosing the steps, 7 runs (63 atoms): 486 to 1,018 s each on 16 vCPUs (AMD EPYC, Intel Xeon).", "rev-vdW-DF2 single point on a slab in VASP, with Bader's charges by critic2, 5 runs (63 atoms): 1,427 to 2,513 s each on 16 vCPUs (AMD EPYC, Intel Xeon).", "RPBE, BEEF-vdW and r²SCAN+rVV10 single points on a slab in VASP, 5 runs (63 atoms): 5,183 to 10,054 s each on 16 vCPUs (AMD EPYC, Intel Xeon).", "rev-vdW-DF2 test for spin in VASP, 5 runs (63 atoms): 1,505 to 7,786 s each on 16 vCPUs (AMD EPYC, Intel Xeon)."]}